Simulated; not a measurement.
{"formula": "ScTa2C2", "space_group": "C2/c", "property": "Bader charges", "method": {"name": "r²SCAN, with Bader's analysis of the density", "program": "our DFT code", "known_error": "In our tests on over 100 crystals, our DFT code's and VASP's mean charges of an element differed by 0.01 e in the median, and by about 0.3 e at most, in perchlorates, where our DFT code's match a calculation with all the electrons."}, "notes": ["Sites are numbered by element in the order of the structure's list, and are given only where an element's atoms differ by 0.05 e or more.", "A Bader charge is not an oxidation state: in a salt it's usually smaller, and in an alloy it also counts how the atoms share the space.", "Our own script averages the atoms' charges, and gives any maximum of the density on a bond between two like atoms of a non-metal or metalloid to those atoms.", "Electrons between the atoms, as in an electride, count as an atom's unless the density has a maximum there.", "The values leave out spin–orbit coupling."], "values": {"mean_charges_e": {"Sc": 1.6, "Ta": 1.28, "C": -2.08}, "charges_of_unlike_sites_e": {"Ta1": 1.38, "Ta2": 1.18}, "mean_basin_volumes_Å3": {"Sc": 10.0, "Ta": 16.0, "C": 12.9}}, "structure": {"cell": {"a": 5.529, "b": 9.469, "c": 5.535, "beta": 110.41}, "sites": [["Sc", "4e", 0, 0.082, 0.25], ["Ta", "4e", 0, 0.4387, 0.25], ["Ta", "4e", 0, 0.7563, 0.25], ["C", "8f", 0.2397, 0.4129, 0.0017]], "relaxed_in": "r²SCAN", "starting_structure": "a calculated one from the Alexandria database"}, "ground_state": {"method": "r²SCAN", "program": "our DFT code", "energy_above_hull_meV_per_atom": 79, "magnetic_order": "none"}, "run_times": {"this_property": ["Our DFT code, r²SCAN single point with Bader charges (10 atoms, 9×9×9 k-mesh): 21 s on 16 vCPUs (Intel Xeon)."]}}